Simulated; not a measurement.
{"formula": "CuSbS3", "space_group": "R-3", "property": "one free layer's structure and bands, and the energy to peel it off the crystal", "method": {"name": "r²SCAN+rVV10, with HSE06 for the gap that is marked so", "program": "dft", "known_error": "In our tests its exfoliation energies lay within the wide scatter of measurements for three crystals and 35% under the one measurement for a fourth, the gaps of 11 monolayers were on average a fifth narrower than tunnelling spectra give on a substrate (which itself narrows them), and the ionisation energies of three dichalcogenides were within 0.15 eV of the usual values on a substrate, so that with the narrow gaps their affinities came out 0.4 to 0.6 eV too large, while wide-gap BN's ionisation energy was 1.5 eV too small. Those tests were all without HSE06."}, "notes": ["The layer's other figures leave out spin–orbit coupling.", "The shortest contact between the crystal's layers is S–S.", "The layer was relaxed with about 14 Å of vacuum between its images, keeping its symmetry, and wasn't tested for distortions or unstable vibrations. Its cell is converged to about 0.3% by its stress, with any steps made between relaxations in fixed cells.", "The space group and the ground state are the bulk crystal's, as are the sizes of the errors in the later notes, though their warnings about the method hold for the layer too.", "The remaining notes are on the crystal's structure and ground state.", "r²SCAN+rVV10 puts Cu's and Ag's filled d levels too high, so such a compound's gap is typically 0.6 to 1.1 eV too narrow, and can close."], "caution": "Some of these results are doubtful; see the notes after them.", "values": {"exfoliation_energy_meV_per_Å2": 20.8, "exfoliation_energy_meV_per_atom": 71, "layer_band_gap_eV": 0.62, "layer_gap_is_direct": true, "layer_valence_top_at": "Γ", "layer_conduction_bottom_at": "Γ", "layer_band_gap_hse06_eV": 1.23, "layer_band_gap_with_spin_orbit_eV": 0.6, "layer_ionisation_energy_eV": 5.93, "layer_electron_affinity_eV": 5.31, "layer_magnetic_order": "none", "layer_thickness_between_outermost_nuclei_Å": 3.02, "layer_strain_when_freed_percent": 0.0, "layer_spacing_in_the_crystal_Å": 6.05, "shortest_contact_between_layers_Å": 3.66}, "structure": {"free_layer": {"layer_group_in_its_standard_setting": "p-31m", "cell": {"a": 6.282, "b": 6.282, "gamma": 120.0}, "columns": ["element", "x", "y", "height_Å"], "atoms": [["Cu", 0.0, 0.0, -1.333], ["Cu", 0.0, 0.0, 1.333], ["Sb", 0.3333, 0.6667, 0.0], ["Sb", 0.6667, 0.3333, 0.0], ["S", 0.0, 0.3504, -1.51], ["S", 0.3504, 0.0, -1.51], ["S", 0.6496, 0.6496, -1.51], ["S", 0.0, 0.6496, 1.51], ["S", 0.3504, 0.3504, 1.51], ["S", 0.6496, 0.0, 1.51]], "relaxed_in": "r²SCAN+rVV10"}, "bulk_crystal": {"cell": {"a": 6.282, "c": 18.16}, "sites": [["Cu", "6c", 0, 0, 0.0752], ["Sb", "6c", 0, 0, 0.3345], ["S", "18f", 0.0033, 0.3522, 0.9168]], "relaxed_in": "r²SCAN+rVV10", "starting_structure": "a calculated one from the Alexandria database"}}, "ground_state": {"method": "r²SCAN+rVV10", "program": "dft", "energy_above_hull_meV_per_atom": 38, "magnetic_order": "none"}, "notes_on_the_results": {"notes": ["Where the edges lie is less sure than the gap, since other valleys may come close.", "In HSE06, by the DFT code, at the same positions and without spin–orbit coupling, the layer's gap is 1.23 eV, direct or nearly so. The crystal's gap in HSE06 is 0.87 eV.", "In the DFT code's r²SCAN+rVV10, the layer's gap is 0.60 eV with spin–orbit coupling and 0.62 eV without."]}, "run_times": {"this_property": ["r²SCAN+rVV10 single point, 6 runs (10 atoms): from 9 s (25 k-points, cell with vacuum) to 26 s (150 k-points) on 4 vCPUs (AMD EPYC), summing to 95 s.", "r²SCAN+rVV10 single point (10 atoms, 150 k-points): 9 s on 16 vCPUs (AMD EPYC).", "r²SCAN+rVV10 relaxation in a fixed cell, 2 runs (10 atoms, 25 k-points, cell with vacuum): 8 s (5 steps) and 8 s (4 steps) on 16 vCPUs (AMD EPYC).", "r²SCAN+rVV10 single point with band energies, 2 runs (10 atoms, 25 k-points, bands at 46 k-points, cell with vacuum): 13 s each on 16 vCPUs (AMD EPYC).", "r²SCAN+rVV10 single point with band energies, 2 runs (10 atoms, 25 k-points, bands at 6 k-points, cell with vacuum): 10 to 12 s each on 4 vCPUs (AMD EPYC).", "HSE06 single point with band energies (10 atoms, 48 k-points, bands at 3 k-points): 44 s on 32 vCPUs (AMD EPYC).", "HSE06 single point with band energies, 2 runs (10 atoms, 81 k-points): 17 s (bands at 3 k-points) and 29 s (bands at 2 k-points) on 16 vCPUs.", "HSE06 single point (10 atoms, 81 k-points): 33 s on 16 vCPUs (Intel Xeon).", "r²SCAN+rVV10+SOC single point with band energies (10 atoms, 32 k-points, bands at 9 k-points, cell with vacuum): 16 s on 16 vCPUs (AMD EPYC).", "Together these used 70 vCPU-minutes."]}}